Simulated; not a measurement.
{"formula": "LuHI", "space_group": "R-3m", "property": "band gap", "method": {"name": "HSE06, without phonons or spin–orbit coupling, but for the values that name the coupling", "program": "dft", "known_error": "In our tests HSE06 closed several narrow gaps, of up to 0.3 eV, and an optical one of 0.75 eV. A zero can also be false where the real crystal has a lower symmetry."}, "notes": ["The calculation keeps the crystal's symmetry, so it could miss a gap that needs orbitals or charges to order, or atoms to pair."], "structure": {"cell": {"a": 3.833, "c": 30.5}, "sites": [["Lu", "6c", 0, 0, 0.1256], ["H", "6c", 0, 0, 0.1947], ["I", "6c", 0, 0, 0.3917]], "relaxed_in": "r²SCAN+rVV10", "starting_structure": "a calculated one from the Alexandria database"}, "values": {"band_gap_eV": 0.0, "band_gap_with_spin_orbit_eV": 0.0}, "ground_state": {"method": "r²SCAN+rVV10", "program": "dft", "energy_above_hull_meV_per_atom": 0, "band_gap_eV": 0.0, "band_gap_with_spin_orbit_eV": 0.0, "magnetic_order": "none"}, "notes_on_the_results": {"notes": ["The valence and conduction bands overlap, by at least 0.25 eV.", "When HSE06 is made self-consistent with spin–orbit coupling, any gap is still under 0.05 eV."]}, "run_times": {"this_property": ["HSE06 single point with band energies (6 atoms, 121 k-points, bands at 7 k-points): 25 s on 16 vCPUs (Intel Xeon).", "HSE06+SOC single point with band energies (6 atoms, 121 k-points, bands at 2 k-points): 3.8 min on 16 vCPUs (Intel Xeon).", "Together these used 68 vCPU-minutes."]}}